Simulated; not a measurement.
{"formula": "MoCoZn", "space_group": "I4mm", "property": "orbital make-up of the electronic states", "method": {"name": "r²SCAN, with Löwdin's projections of the states", "program": "our DFT code", "known_error": "In our tests on 61 crystals, our DFT code and VASP agreed within 0.05 eV on a centre and 1 point on a share nine times in ten, but another choice of orbitals often changes a share by 10 to 60% of itself, and typically moves a centre by 0.1 eV, or by 0.3 for an early metal's d and 0.7 for a metal's p."}, "notes": ["Our DFT code projects the states on free atoms' orbitals, made orthogonal by Löwdin's method, and our own script averages over energy, so counts and shares are approximate.", "A shell's centre is the mean energy of the middle 80% of its filled states, over all its element's atoms, and its marks are the means around their 10% and 90% points. Its count includes its share of the bonds, so a formally empty shell has one too.", "In our tests against measurement (in arXiv:1505.05245 and arXiv:2007.11150), r²SCAN put the d states of Zn and Cd 1.6 to 3.2 eV too high.", "Energies are from the Fermi level, and states are counted down to −12 eV, or −17 for Mo 4d and Zn 3d. A shell may have gaps between its marks, so its centre is a mean and needn't be a level. Weight in a distant band can pull a mark far out, and the centre too.", "Densities of states are of both spins, and are converged to about 5%, except beside narrow peaks and in dips. Those at the Fermi level are averaged over about 0.1 eV, so beside a steep edge they take in its tail.", "The rest of the states lies in shells that aren't named, such as most elements' outer s, or in no orbital, as between the atoms. Most metals' empty p shells aren't projected on, so their neighbours' counts and shares take in part of that weight.", "The remaining notes are on the crystal's structure and ground state.", "r²SCAN puts the magnetic metals Cr, Fe and Co too low in energy beside many of their compounds, so one that has been made can seem unstable, most of all where that element is among its competing phases.", "r²SCAN can give a metal moments that are too large, or that the real one lacks, and can choose the wrong order."], "values": {"filled_shells": {"Mo 4d": {"electrons_per_atom": 5.5, "centre_eV": -2.6, "lower_mark_eV": -5.1, "upper_mark_eV": -0.7}, "Co 3d": {"electrons_per_atom": 7.8, "centre_eV": -2.62, "lower_mark_eV": -4.3, "upper_mark_eV": -1.1}, "Zn 3d": {"electrons_per_atom": 9.9, "centre_eV": -7.39, "lower_mark_eV": -7.8, "upper_mark_eV": -6.8}}, "states_at_the_fermi_level_per_eV_per_atom": 0.38, "mean_states_per_eV_per_atom_in_ranges_from_the_fermi_level": {"−1.5 to 0 eV": 0.8, "−0.3 to 0 eV": 0.42, "0 to 0.3 eV": 0.39, "0 to 1.5 eV": 0.7}, "shares_at_the_fermi_level_percent": {"Mo 4d": 51, "Co 3d": 34, "Zn 3d": 2, "the rest": 13}, "states_at_the_fermi_level_per_eV_per_atom_of_its_element": {"Mo 4d": 0.59, "Co 3d": 0.39, "Zn 3d": 0.018}}, "structure": {"cell": {"a": 2.76, "c": 10.442}, "sites": [["Mo", "2a", 0, 0, 0], ["Co", "2a", 0, 0, 0.3413], ["Zn", "2a", 0, 0, 0.6881]], "relaxed_in": "r²SCAN", "starting_structure": "a calculated one from the Alexandria database"}, "ground_state": {"method": "r²SCAN", "program": "our DFT code", "energy_above_hull_meV_per_atom": 90, "magnetic_order": "antiferromagnetic"}, "notes_on_the_results": {"notes": ["Within 1.5 eV of the Fermi level the density of states, per eV and atom and averaged over about 0.1 eV, is highest (1.53) at the lower end of that range. Within 1.5 eV of the Fermi level it is lowest (0.37) at +0.45 eV."]}, "run_times": {"this_property": ["Our DFT code, r²SCAN single point with density of states (6 atoms, 900 k-points, 5,508-point k-mesh for the density of states, spin-polarised): 43 s on 16 vCPUs (AMD EPYC)."]}}